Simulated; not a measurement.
{"formula": "Ag3BO3", "space_group": "R-3c", "property": "point defect", "of": {"defect": "C on O's site"}, "method": {"name": "DD-RSH-CAM supercell at one k-point, with the atoms held where r²SCAN left them after a search in PBEsol, and corrected for its size", "program": "VASP 6.6.1, with our DFT code for the band gap and the permittivities, and pydefect 0.10.1 for the correction", "known_error": "Four deep acceptors' levels were 0.4 to 1.2 eV deeper than measured."}, "notes": ["Charges from +2 to −2 were calculated, in a supercell of 56 atoms whose images lie 9.9 Å apart. There, at one mean-value k-point, away from Γ, VASP relaxed 15 defect structures with PBEsol, and then, with r²SCAN, the best at each charge that the defect held. A relaxation stops, often at its first step in the second functional, once it is predicted to gain under 4 meV more in the first or 8 meV in the second, and that gain is counted. One that runs out of steps may have up to 50 meV left. The size correction (after Kumagai and Oba) uses a static permittivity of 9.0 to 14.2 by axis.", "VASP then ran DD-RSH-CAM on four of the defect's structures and on the perfect cell, with the atoms held. Those are the states that were stable in r²SCAN or might become so, and the hybrid hasn't tested any other charge. The valence-band top is the perfect cell's highest level, moved by r²SCAN's step from its k-point to the true top, and the gap of 2.9 eV is DD-RSH-CAM's by our DFT code. DD-RSH-CAM's share of exact exchange falls from 100% at short range to 20% at long range, which is the inverse of the crystal's electronic permittivity, and is half way between at 0.3 Å.", "Only the nearest neighbours are listed, so longer bonds may be left out.", "In our tests on nine oxides of Zn, Cd or main-group metals, DD-RSH-CAM's gap was always wider than the measured one, by 0.7 eV on average. So this gap may be too wide, and levels may lie nearer one edge or both than is given.", "The remaining notes are on the crystal's structure and ground state.", "r²SCAN puts Cu's and Ag's filled d levels too high, so such a compound's gap is typically 0.8 to 1.5 eV too narrow, and can close."], "caution": "Some of these results are doubtful; see the notes after them.", "values": {"host_band_gap_eV": 2.93, "stable_charges": null, "transition_levels": [{"charges": "+1/0", "above_valence_band_eV": null, "below_conduction_band_eV": null}, {"charges": "0/-2", "above_valence_band_eV": null, "below_conduction_band_eV": null}]}, "structure": {"cell": {"a": 9.93, "c": 13.399}, "sites": [["Ag", "36f", 0.0025, 0.4945, 0.1232], ["B", "12c", 0, 0, 0.1252], ["O", "36f", 0.0093, 0.143, 0.1247]], "relaxed_in": "r²SCAN", "starting_structure": "a measured one from the Crystallography Open Database"}, "ground_state": {"method": "r²SCAN", "program": "our DFT code", "energy_above_hull_meV_per_atom": 0, "magnetic_order": "none"}, "notes_on_the_results": {"notes": ["As the Fermi level rises through the gap, the defect's charge seems to go from +1 to 0, then −2. (+1/0) isn't settled, and came out 0.91 eV above the valence-band top and 2.02 eV below the conduction-band bottom. (0/−2) isn't settled: at a charge of −1, the search for a trapped hole found only one that has at most a quarter of its orbital on any one atom, and whose depth this method can't give. Such a carrier can still be a small polaron that one atom shares with its neighbours. By r²SCAN or r²SCAN+rVV10, with the self-interaction taken out, most that we examined had over two thirds of their orbital on seven atoms. Whatever that state's energy, the charges 0 and −2 cross 2.34 eV above the valence-band top and 0.59 eV below the conduction-band bottom. The charge of 0 may not be stable at all, since the state at a charge of −1 may lie lower.", "Counting from the valence-band top, the study from r²SCAN's energies, in HSE06's gap of 2.2 eV, has (+2/+1) at 0.29 eV; (+1/0) at 0.82 eV; (0/−2) unsettled at 1.90 eV. That puts (+2/+1) 1.93 eV and (+1/0) 1.39 eV below HSE06's conduction-band bottom. Not all of that study's levels are settled.", "At a charge of −2, it has 1 B at 1.56 Å and 4 Ag at 2.07 to 2.36 Å, where O had 1 B at 1.38 Å and 2 Ag at 2.13 Å, and one Ag atom has moved 0.8 Å towards the defect's site. At a charge of 0, it has 1 B at 1.56 Å and 2 Ag at 2.07 Å, where O had 1 B at 1.38 Å and 2 Ag at 2.13 Å. At a charge of +1, with one unpaired electron and 63% of the atoms' spin on one C and two Ag, it has 1 B at 1.58 Å and 3 Ag at 2.08 to 2.32 Å, where O had 1 B at 1.38 Å and 2 Ag at 2.13 Å, and lies 0.3 Å off the site, and one Ag atom has moved 0.8 Å towards the defect's site.", "At a charge of +2, DD-RSH-CAM leaves a force of 1.8 eV/Å, net of any in the perfect cell, on an atom of a localised state that misses being stable by 0.04 eV, so that state might gain up to some tenths of an eV by relaxing."]}, "run_times": {"this_property": ["Our DFT code, r²SCAN DFPT permittivity and Born charges with their ground state (28 atoms, 80 k-points, further k-points of its own for the field's response): 1.7 min on 16 vCPUs (AMD EPYC).", "Our DFT code, RPA@r²SCAN dielectric matrix at one q-point with its ground state (28 atoms, 4 k-points, 1,591 empty bands, 150 eV screening cutoff): 69 s on 16 vCPUs (AMD EPYC).", "Our DFT code, DD-RSH-CAM single point (28 atoms, 50 k-points): 4.2 min on 16 vCPUs (AMD EPYC).", "Our DFT code, DD-RSH-CAM's screened stand-in single point with band energies (28 atoms, 50 k-points, bands at 2 k-points): 4.2 min on 16 vCPUs (AMD EPYC).", "Our DFT code, r²SCAN single point (28 atoms, 32 k-points): 12 s on 4 vCPUs (AMD EPYC).", "Our DFT code, HSE06 single point with band energies (28 atoms, 50 k-points, bands at 2 k-points): 3.4 min on 16 vCPUs (AMD EPYC).", "Our DFT code, r²SCAN single point with band energies (28 atoms, 54 k-points, bands at 4 k-points): 17 s on 4 vCPUs (AMD EPYC).", "Our DFT code, r²SCAN DFPT Γ-point phonons, permittivity and Born charges with their ground state (28 atoms, 80 k-points, further k-points of its own for the field's response): 3.0 min on 16 vCPUs (AMD EPYC).", "pydefect, finite-size charge corrections, 25 runs: 2 to 5 s each on 4 vCPUs (AMD EPYC), summing to 68 s.", "Its runs, timed or not, include those on the perfect crystal, and the semilocal search for the defect's structures."]}}